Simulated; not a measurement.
{"formula": "HfRhPdGa", "space_group": "I-4m2", "property": "relaxed structure and formation energy", "method": {"name": "r²SCAN", "program": "dft", "known_error": "On alloys and other crystals with few anions or none in our tests, it missed measured formation enthalpies by 0.05 eV per atom and volumes by 1.5% on average. Its competing phases and elements may have used any of our builds. Put on one zero, their energies agreed within 0.13 meV per atom in nine of ten, but about one magnetic run in fifty ended in another state."}, "notes": ["A learned potential took the relaxation's first steps, and DFT finished it. No distortion of lower symmetry was looked for, except any that an order of spins or orbitals brings, so the crystal may be unstable against one.", "The values with spin–orbit coupling rest on a further run, with no atom moved. All the others leave it out.", "The hull is built from a list of measured and predicted phases of these elements, in the same method. Most of those were relaxed by a learned potential and then loosely by DFT, which in a few left the potential's cell as it was.", "In our tests the cohesive energies of 22 transition metals missed by 0.4 eV per atom on average, and a compound carries its elements' errors in proportion.", "The states at the Fermi level are averaged over about 0.1 eV.", "Our list of phases has no other structure of this formula, so none was compared."], "structure": {"cell": {"a": 4.081, "c": 7.502}, "sites": [["Hf", "2a", 0, 0, 0], ["Rh", "2c", 0, 0.5, 0.25], ["Pd", "2d", 0, 0.5, 0.75], ["Ga", "2b", 0, 0, 0.5]], "relaxed_in": "r²SCAN", "before_relaxation": {"source": "a calculated one from the Alexandria database", "space_group": "I-4m2", "cell": {"a": 4.114, "c": 7.541}, "sites": [["Hf", "2a", 0, 0, 0], ["Rh", "2c", 0, 0.5, 0.25], ["Pd", "2d", 0, 0.5, 0.75], ["Ga", "2b", 0, 0, 0.5]]}}, "values": {"formation_energy_eV_per_atom": -0.845, "energy_above_hull_meV_per_atom": 38, "cohesive_energy_eV_per_atom": 5.53, "band_gap_eV": 0.0, "states_at_fermi_level_per_eV_per_atom": 0.13, "unenhanced_sommerfeld_coefficient_mJ_per_K2_per_mol_of_atoms": 0.32, "density_g_per_cm3": 12.16, "volume_Å3_per_atom": 15.61, "magnetic_order": "none", "formation_energy_with_spin_orbit_eV_per_atom": -0.848, "band_gap_with_spin_orbit_eV": 0.0, "states_at_fermi_level_with_spin_orbit_per_eV_per_atom": 0.13, "dimensions_of_bonding": 3, "is_polar": false, "nearest_neighbours_Å": {"Hf–Pd": 2.77, "Hf–Rh": 2.77, "Rh–Ga": 2.77}, "neighbours": {"Hf": "4 Rh at 2.77 Å, 4 Pd at 2.77 Å and 4 Ga at 2.89 Å [cuboctahedron]", "Rh": "4 Hf at 2.77 Å, 4 Ga at 2.77 Å and 4 Pd at 2.89 Å [cuboctahedron]", "Pd": "4 Hf at 2.77 Å, 4 Ga at 2.77 Å and 4 Rh at 2.89 Å [cuboctahedron]", "Ga": "4 Rh at 2.77 Å, 4 Pd at 2.77 Å and 4 Hf at 2.89 Å [cuboctahedron]"}, "lowest_mixture_of_other_formulas": [{"formula": "Rh2HfGa", "space_group": "I4/mmm", "share_of_atoms": 0.438, "formation_energy_eV_per_atom": -0.979, "structure_is_from": "OQMD"}, {"formula": "Hf3RhPd2Ga3", "space_group": "P-6", "share_of_atoms": 0.281, "formation_energy_eV_per_atom": -0.812, "structure_is_by_analogy": true}, {"formula": "HfPd3", "space_group": "P6_3/mmc", "share_of_atoms": 0.188, "formation_energy_eV_per_atom": -0.881, "structure_is_from": "the Materials Project"}, {"formula": "PdGa", "space_group": "P2_13", "share_of_atoms": 0.094, "formation_energy_eV_per_atom": -0.656, "structure_is_from": "the Materials Project"}], "energy_above_that_mixture_meV_per_atom": 38}, "notes_on_the_results": {"notes": ["The formation energy is relative to hcp Hf, fcc Rh, fcc Pd (ferromagnetic in r²SCAN, unlike the real metal; the moments lower that metal by about 10 meV per Pd atom) and α-Ga.", "No lower state came from starting with parallel or opposed spins.", "It has no gap, as the valence and conduction bands overlap, by at least 0.62 eV.", "With spin–orbit coupling it has no gap, as the valence and conduction bands overlap by at least 0.55 eV. Without it there is none, as they overlap by at least 0.62 eV. The two overlaps come from different k-points, so a change in them needn't all be the coupling's."]}, "run_times": {"relaxation_and_ground_state": ["The learned potential PET-MAD, first guess at the structure, which DFT may not use (4 atoms): 15 s on 4 vCPUs (AMD EPYC).", "r²SCAN single point, 8 runs: from 5 s (4 atoms, 128 k-points, spin-polarised) to 92 s (8 atoms, 288 k-points, spin-polarised, light settings) on 4 vCPUs (Intel Xeon), summing to 3.6 min.", "r²SCAN relaxation (4 atoms, 600 k-points, 6 steps): 11 s on 4 vCPUs (Intel Xeon).", "r²SCAN relaxation (4 atoms, 3,456 k-points, 5 steps): 37 s on 16 vCPUs (Intel Xeon).", "r²SCAN single point with band energies, 3 runs (4 atoms, 800 k-points): from 9 s (bands at 18 k-points) to 52 s (bands at 5 k-points) on 4 vCPUs (Intel Xeon), summing to 1.8 min.", "r²SCAN single point with band energies (4 atoms, 800 k-points, bands at 970 k-points): 13 s on 16 vCPUs (Intel Xeon).", "r²SCAN single point with density of states (4 atoms, 14×14×14 k-mesh): 24 s on 4 vCPUs (Intel Xeon).", "r²SCAN+SOC single point with density of states (4 atoms, 14×14×14 k-mesh): 54 s on 16 vCPUs (Intel Xeon).", "r²SCAN+SOC single point with band energies (4 atoms, 14×14×14 k-mesh, bands at 10 k-points): 55 s on 16 vCPUs (Intel Xeon).", "Together these used 68 vCPU-minutes."]}}